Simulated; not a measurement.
{"property": "core-level binding energies and their shifts (XPS)", "surface": "bare MgO(100)", "species": "XeF2 (xenon difluoride), after a reaction on the surface. It is split into Xe (with no bond to the surface) and 2 × F (bonded to the surface's Mg). Within the adsorbate 2 Xe–F bonds opened. Within the slab 6 Mg–O bonds opened and 4 Mg–O and 1 O–O bonds formed.", "structure_from": "r²SCAN+rVV10 in our DFT code relaxed it, after a search with a learned potential. That search was for the whole adsorbate and met this product on the way, so other products may lie lower, and the barrier to it wasn't calculated. In that functional it lies at -1.22 eV from the clean slab and the free adsorbate.", "series": ["Core levels of the products of the adsorption of fluorinating gases on bare MgO(100), changing the gas", "Core levels of the products of the adsorption of XeF2 on bare oxides, changing the oxide"], "slab": "The slab was cut from the bulk crystal, with 3 planes, of which the lowest is held. Its back is bare and relaxed. Here its cell has 48 Mg, 48 O, Xe and 2 F in all, on 1.41 nm², which makes 0.71 of the added species per nm².", "definition": "A binding energy is the energy that takes one electron out of that atom's core shell, with the other electrons relaxed and the nuclei held, as in the main line of an X-ray photoelectron spectrum (XPS). It counts from the clean face's vacuum level, with the substrate's own lines held where they are on the clean face, as spectra are aligned in practice. A measured spectrum counts from the sample's Fermi level, and so lies several eV lower, so it's the distances between the lines here, the substrate's included, that compare with one. A shift is this line less the other, so that a positive one is a higher binding energy. Its initial-state part is the change in the depth of the shell's Kohn–Sham level without a hole, and its final-state part is the rest, which is negative where the hole is better screened. Satellites, multiplets and vibrations are left out.", "method": "Plane-wave PAW DFT in VASP 6.6.1, in r²SCAN, HSE06 and PBEsol, all on that one structure, with a cutoff of 450 eV, real-space projectors, Gaussian smearing of 0.05 eV, the Γ point, and the Coulomb kernel cut off across the vacuum. The PAW files are Mg_GW, O, Xe_GW and F. Each energy is the difference of two self-consistent total energies, with and without the hole (ΔSCF). The hole is spherical and has no spin, and the rest of the core is frozen. The runs have no spin. The electron leaves the slab. Our own classical correction turns the thin slab, with a hole in every cell, into a thick solid with one hole. It treats the hole as a charge in a layered dielectric (after Komsa and Pasquarello, Phys. Rev. Lett. 110, 095505, 2013), whose permittivity is the slab's own answer to a field in r²SCAN. With a hole the bands' fillings are held, with few or no empty bands, so VASP's warnings of too few bands and of their order are expected. The energy is minimised until a step gains under 3 meV, or for at most 16 steps (twice, if those still gain over 30), in PBEsol from the ground state's orbitals, and then in each other functional from the last one's. That aims at the state which grows out of the ground state, though where the hole pulls an empty level down, electrons can drift into it. Charges are Bader's, from critic2, and count the hole's own. They're only a rough guide to a shift, since a hole makes its atom's basin swell, and the border between two atoms of one element moves easily. So a species' gain of Bader electrons overstates what the hole draws from the slab, most of all where its atom is bonded to the surface. A bond here is a distance within about 0.4 Å of the sum of two covalent radii.", "scale": "The calculation gives only differences, so each functional is made to match one measured line of each element, which no shift depends on: F 1s at 694.31 eV in HF gas (as given by Beach, 1985); Xe 3d5/2 at 676.7 eV in Xe gas (as given by Schippers et al., 2014); Mg 2p3/2 at 49.5 eV from the Fermi level in magnesium (as given by the X-Ray Data Booklet), with HSE06 made to match r²SCAN on MgCp2 gas instead; O 1s at 539.9 eV in H2O gas (as given by Ozaki et al., 2016). ", "known_errors": "Our lab check was on OH, water and small molecules on oxides, half of them on TiO₂. r²SCAN missed 14 measured shifts between two lines of one element in one sample by 0.30 eV on average, or 11% of their mean size (HSE06 by 0.31 eV and PBEsol by 0.29 eV), and by 1.1 at most, and had the right sign in 14 of the 14 of 0.2 eV or more. It missed 4 distances between lines of unlike elements by 0.34 eV on average, or 0.16% (HSE06 by 0.26 eV and PBEsol by 0.53 eV), and by 0.5 at most. That met our own marks. It had no case like this one, with such a species on this sort of substrate, so these values' errors may be larger. The scale of Mg is set in a metallic crystal, and carries over to other materials less well. On such scales r²SCAN's binding energies of gases were off from measurements by -0.1 to +0.1 eV for Sn, -1.2 to -0.3 eV for Ti, -1.1 to -0.3 eV for Cr, +0.3 to +0.4 eV for Fe and +0.2 to +0.9 eV for Co (at most 0.3%), and no other element was tested. A distance between such a line and another element's has that error too, and shifts between like compounds should be surer. On the molecules by which we chose the PAW files, r²SCAN's shifts differed on average from those of all-electron PySCF, whose whole core relaxes, by 0.03 eV for F (3%; 8 molecules; 0.01 eV in the final-state part alone), 0.04 eV for Xe (1%; 2 molecules; 0.05 eV in the final-state part alone), 0.29 eV for Mg (12%; 4 molecules; 0.07 eV in the final-state part alone) and 0.03 eV for O (2%; 8 molecules; 0.05 eV in the final-state part alone). In tests on a few insulators and semiconductors, a line moved by 0.03 eV on average and 0.16 at most with the holes twice as far apart, at the same coverage (21 holes, in PBEsol); by 0.03 eV on average and 0.10 at most with a thicker slab (9 holes, in PBEsol); by 0.01 eV on average and 0.08 at most with a finer k-mesh (15 holes, in PBEsol); by 0.03 eV on average and 0.13 at most with a cutoff of 600 eV and exact projectors (9 holes, in r²SCAN). Between our thin slabs of one compound, the distance of the substrate's own lines from each other varies by up to about 0.4 eV (0.7 in SrTiO₃). No shift of a surface species from a free molecule was checked against measurements, and such a one also has the error of the face's vacuum level. The lines are for this coverage, and include the field of the species in the other cells. In three PBEsol tests outside metals, a quarter of the coverage moved a line by 0.14 to 0.37 eV, or 14 to 27% of the species' change to the vacuum level. A line also depends on its structure: bonds 0.02 Å shorter moved one molecule's Hf 4f by 0.22 eV.", "not_calculated": "The lines of 4 further sorts of atom in or beside the species.", "substrate": {"about": "Its own lines are of a hole on one atom near the clean slab's middle, which is only 2 Å under its outermost atoms, moved by their initial-state shifts to the mean of that element's atoms there.", "binding_energy_eV": {"Mg 2p3/2": {"r²SCAN": 53.14, "HSE06": 53.14, "PBEsol": 53.01}, "O 1s": {"r²SCAN": 533.87, "HSE06": 533.69, "PBEsol": 534.04}}, "electronic_permittivity_in_the_slab's_middle_in_r²SCAN": 3.2, "change_of_the_vacuum_level_from_the_clean_face's_in_r²SCAN_eV": 0.49}, "lines": [{"line": "F 1s", "atom": "F1", "which_is": "F, bonded to 3 Mg of the surface", "atoms_like_it_with_itself": 1, "bond_lengths_ang": {"surface Mg": [2.01, 2.28, 2.29]}, "height_over_the_clean_face's_outermost_heavy_atom_ang": 0.6, "binding_energy_eV": {"r²SCAN": 689.44, "HSE06": 689.23, "PBEsol": 689.41}, "shifts": [{"from": "free XeF2's F bonded to Xe", "eV": {"r²SCAN": -1.91, "HSE06": -1.99, "PBEsol": -2.05}, "initial-state_part_in_r²SCAN_eV": -1.35, "final-state_part_in_r²SCAN_eV": -0.56}], "in_r²SCAN": {"bader_charge_without_and_with_the_hole_e": [-0.91, -0.07], "species'_gain_of_bader_electrons_with_the_hole": 0.14, "correction_for_the_hole's_images_already_included_eV": 1.93}}, {"line": "Xe 3d5/2", "atom": "Xe2", "which_is": "Xe (which has no bond to the surface)", "atoms_like_it_with_itself": 1, "height_over_the_clean_face's_outermost_heavy_atom_ang": 3.4, "binding_energy_eV": {"r²SCAN": 675.17, "HSE06": 675.13, "PBEsol": 675.12}, "shifts": [{"from": "free XeF2's Xe bonded to 2 F", "eV": {"r²SCAN": -4.45, "HSE06": -4.7, "PBEsol": -4.36}, "initial-state_part_in_r²SCAN_eV": -3.62, "final-state_part_in_r²SCAN_eV": -0.83}], "in_r²SCAN": {"bader_charge_without_and_with_the_hole_e": [0.0, 0.94], "species'_gain_of_bader_electrons_with_the_hole": 0.07, "correction_for_the_hole's_images_already_included_eV": 2.38}}, {"line": "F 1s", "atom": "F3", "which_is": "F, bonded to 2 Mg of the surface", "atoms_like_it_with_itself": 1, "bond_lengths_ang": {"surface Mg": [1.96, 2.05]}, "height_over_the_clean_face's_outermost_heavy_atom_ang": 2.0, "binding_energy_eV": {"r²SCAN": 687.71, "HSE06": 687.56, "PBEsol": 687.78}, "shifts": [{"from": "free XeF2's F bonded to Xe", "eV": {"r²SCAN": -3.63, "HSE06": -3.66, "PBEsol": -3.68}, "initial-state_part_in_r²SCAN_eV": -3.55, "final-state_part_in_r²SCAN_eV": -0.08}], "in_r²SCAN": {"bader_charge_without_and_with_the_hole_e": [-0.89, -0.03], "species'_gain_of_bader_electrons_with_the_hole": 0.13, "correction_for_the_hole's_images_already_included_eV": 2.14}}, {"line": "Mg 2p3/2", "atom": "Mg4", "which_is": "surface Mg bonded to 3 O, and to F of the species", "atoms_like_it_with_itself": 1, "bond_lengths_ang": {"O": [1.97, 2.02, 2.1], "species F": [1.96]}, "height_over_the_clean_face's_outermost_heavy_atom_ang": 0.6, "binding_energy_eV": {"r²SCAN": 54.37, "HSE06": 54.48, "PBEsol": 54.22}, "shifts": [{"from": "the substrate's own line", "eV": {"r²SCAN": 1.23, "HSE06": 1.34, "PBEsol": 1.21}, "initial-state_part_in_r²SCAN_eV": 0.81, "final-state_part_in_r²SCAN_eV": 0.42}], "in_r²SCAN": {"bader_charge_without_and_with_the_hole_e": [1.69, 2.27], "correction_for_the_hole's_images_already_included_eV": 1.94}}, {"line": "O 1s", "atom": "O5", "which_is": "surface O bonded to O and 3 Mg", "atoms_like_it_with_itself": 1, "bond_lengths_ang": {"O": [1.49], "Mg": [1.93, 2.02, 2.38]}, "height_over_the_clean_face's_outermost_heavy_atom_ang": -1.0, "binding_energy_eV": {"r²SCAN": null, "HSE06": null, "PBEsol": null}}, {"line": "Mg 2p3/2", "atom": "Mg6", "which_is": "surface Mg bonded to 4 O, and to F of the species", "atoms_like_it_with_itself": 3, "bond_lengths_ang": {"O": [2.03, 2.04, 2.09, 2.1], "species F": [2.29]}, "height_over_the_clean_face's_outermost_heavy_atom_ang": 0.0, "binding_energy_eV": {"r²SCAN": 54.24, "HSE06": 54.3, "PBEsol": 54.09}, "shifts": [{"from": "the substrate's own line", "eV": {"r²SCAN": 1.1, "HSE06": 1.16, "PBEsol": 1.09}, "initial-state_part_in_r²SCAN_eV": 0.81, "final-state_part_in_r²SCAN_eV": 0.29}], "in_r²SCAN": {"bader_charge_without_and_with_the_hole_e": [1.68, 2.26], "range_of_the_like_atoms'_initial-state_shifts_from_this_one_eV": [-0.11, 0.2], "correction_for_the_hole's_images_already_included_eV": 1.89}}, {"line": "Mg 2p3/2", "atom": "Mg7", "which_is": "surface Mg bonded to 5 O, and to F of the species", "atoms_like_it_with_itself": 1, "bond_lengths_ang": {"O": [2.09, 2.1, 2.2, 2.25, 2.39], "species F": [2.05]}, "height_over_the_clean_face's_outermost_heavy_atom_ang": 0.3, "binding_energy_eV": {"r²SCAN": 53.89, "HSE06": 53.96, "PBEsol": 53.75}, "shifts": [{"from": "the substrate's own line", "eV": {"r²SCAN": 0.75, "HSE06": 0.82, "PBEsol": 0.74}, "initial-state_part_in_r²SCAN_eV": 0.4, "final-state_part_in_r²SCAN_eV": 0.35}], "in_r²SCAN": {"bader_charge_without_and_with_the_hole_e": [1.69, 2.28], "correction_for_the_hole's_images_already_included_eV": 1.93}}], "agreement_of_the_functionals": {"shifts_whose_sign_they_agree_on": 6, "shifts_whose_sign_they_disagree_on": 0, "their_mean_span": "0.14 eV, or 6% of the shifts' mean size"}, "clean_face's_top_atoms'_binding_energies_in_r²SCAN_eV": ["O bonded to 5 Mg, 0.0 Å deep: 533.71", "Mg bonded to 5 O, 0.0 Å deep: 53.87"], "structure": {"about": "In Å, with z along the outward normal. The atoms with lines are numbered, and the rest of the species and the slab's nearest atoms follow.", "cell_ang": [[11.866, 0.0, 0.0], [0.0, 11.866, 0.0], [0.0, 0.0, 18.0]], "atoms": ["F1 0.00 0.00 0.00", "Xe2 -4.61 -1.26 2.73", "F3 -3.56 1.76 1.33", "Mg4 -2.13 1.79 -0.01", "O5 -1.10 1.23 -1.66", "Mg6 -1.75 -1.31 -0.68", "Mg7 -4.71 1.69 -0.36", "O -1.80 1.77 -2.85", "Mg -0.11 0.12 -2.88", "O -3.18 3.30 -0.72", "Mg 1.37 -1.35 -0.60", "O -3.22 0.10 -0.64", "O -3.17 -2.78 -0.65", "O -1.65 -1.27 -2.76", "O -6.15 3.18 -0.61", "O -0.20 -2.72 -0.65", "O -6.18 0.20 -0.61", "Mg 1.27 1.78 -0.63", "Mg -0.19 3.19 -2.65", "O -4.66 1.69 -2.75", "O -0.14 3.29 -0.46", "Mg -3.22 0.20 -2.68", "O 1.28 1.68 -2.74", "O 2.73 0.21 -0.63", "Mg -3.17 -2.76 -2.76", "Mg -4.68 -1.29 -0.64", "Mg -1.69 -4.24 -0.68", "Mg -7.63 1.70 -0.66", "Mg -0.20 -2.78 -2.75", "Mg -1.67 4.69 -0.66", "Mg -4.65 4.68 -0.65"]}, "run_times": ["the ground state of a slab in VASP, in PBEsol and then r²SCAN and then HSE06, with its answer to a field (99 atoms): 793 s on 16 vCPUs (Intel Xeon).", "a core hole of a slab in VASP, in PBEsol and then r²SCAN and then HSE06, 7 runs (99 atoms): 327 to 623 s each on 16 vCPUs (AMD EPYC, Intel Xeon)."]}